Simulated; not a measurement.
{"formula": "NaFeSe2", "space_group": "C2/c", "property": "refractive index and optical absorption", "method": {"name": "r²SCAN by independent particles, moved to HSE06's gap, without excitons, local fields, phonons or spin–orbit coupling", "program": "dft", "known_error": "We have no test on magnets, and in our tests on 54 other crystals with direct gaps over 1.2 eV, it missed the refractive index measured below the gap by 3% on average."}, "notes": ["In a magnet one shift for all transitions is crude, and those within an ion's own shell, which colour many such crystals, are missing.", "HSE06 can open a false gap in a magnetic chalcogenide, pnictide or intermetallic compound of V, Cr, Fe, Co or Ni that is really a metal, or make a real gap far too wide: in one of our tests three times the measured one.", "The onsets share the error of HSE06's gap. In our tests on 44 magnetic insulators of 3d metals, HSE06 missed the measured gap, mostly an edge of absorption, by 0.7 eV on average, and was usually too wide.", "Coordinates of k are in the reciprocal axes of the conventional cell.", "The remaining notes are on the crystal's structure and ground state.", "r²SCAN can choose the wrong magnetic order, or give one to a crystal that really has none."], "caution": "The crystal's structure or ground state is in some doubt; see the notes after the results.", "values": {"refractive_index_at_long_wavelengths": 2.55, "electronic_permittivity": 6.5, "refractive_index_at_589_nm": 3.09, "refractive_index_at_589_nm_by_polarisation": {"at 48° from a": 2.92, "along b": 2.94, "at 15° from c": 3.4}, "birefringence_at_long_wavelengths": 0.336, "birefringence_at_589_nm": 0.487, "abbe_number": null, "onset_of_direct_absorption_at_1_per_μm_eV": 2.3, "onset_above_band_gap_eV": 0.16, "onset_of_direct_absorption_at_10_per_μm_eV": 2.4, "direct_absorption_at_589_nm_per_μm": 0, "efficiency_of_an_ideal_solar_cell_0.5_μm_thick_by_direct_absorption_percent": 15.0}, "structure": {"cell": {"a": 7.98, "b": 10.158, "c": 5.809, "beta": 123.11}, "sites": [["Na", "4e", 0, 0.128, 0.25], ["Fe", "4e", 0, 0.506, 0.25], ["Se", "8f", 0.2026, 0.373, 0.1603]], "relaxed_in": "r²SCAN", "starting_structure": "a calculated one from the Alexandria database"}, "ground_state": {"method": "r²SCAN", "program": "dft", "energy_above_hull_meV_per_atom": 0, "magnetic_order": "antiferromagnetic"}, "notes_on_the_results": {"notes": ["Every transition is moved up by 0.94 eV, which makes the least direct gap 2.30 eV, as in HSE06. The band gap in HSE06 is 2.14 eV, and without phonons nothing is absorbed between the two.", "The transition across r²SCAN's least direct gap, at a point near k = (0.71, 0, −0.52), is weak: its Kane energy 2|p|²/m is 0.14 eV, as a mean over polarisations. No transition at that point up to 3.0 eV higher has a mean Kane energy of 1 eV. But absorption is strong just above that gap, so the transition across the least direct gap doesn't describe the edge.", "The polarisations' onsets lie close together: their spread, from where one reaches 1 per μm to where all do, is 0.03 eV.", "Up to 9 eV, the mean ε₂, smoothed by 0.1 eV, has peaks of 9.7 at 2.9 eV and 8.5 at 3.5 eV.", "The mean index rises by 0.5778 from 656 to 486 nm, for an Abbe number of 3.6, which doesn't count, since the crystal absorbs at or near those wavelengths.", "Sunlight (AM1.5G) offers 11.7 mA/cm² above the band gap of 2.14 eV, of which a film 500 nm thick on a mirror, with no reflection at its front, absorbs 8.9 by direct transitions. With only the radiative loss of a perfect absorber with that gap, a film's efficiency would be 15.0%.", "The remaining notes are on the crystal's structure and ground state.", "Without a U, the gap in r²SCAN of a compound with moments on an open d shell can be several times too narrow."]}, "run_times": {"this_property": ["HSE06 single point with band energies (8 atoms, 36 k-points, bands at 7 k-points, spin-polarised): 41 s on 16 vCPUs (Intel Xeon).", "r²SCAN single point with independent-particle optics (8 atoms, 200 k-points, 100-point k-mesh for the optics, 104 bands, k·p interpolation between the k-points, spin-polarised): 79 s on 16 vCPUs (Intel Xeon).", "r²SCAN single point with independent-particle optics (8 atoms, 200 k-points, 1 k-point for the optics, 23 empty bands, spin-polarised): 58 s on 16 vCPUs (Intel Xeon).", "Together these used 47 vCPU-minutes."]}}